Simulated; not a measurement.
{"formula": "Ni7GaSb2As2", "space_group": "I4/mmm", "property": "plasma frequency and Fermi velocity", "method": {"name": "r²SCAN", "program": "The DFT code and BoltzTraP2 26.3.1", "known_error": "In our tests on 28 metals, its plasma frequencies missed the measured ones by 13% in the median and were mostly too high, most of all in the magnets Fe and FeSn, at 1.7 and 2.6 times the measured."}, "notes": ["BoltzTraP2 interpolated the bands from 721 irreducible k-points. The sums over the Fermi surface are at 300 K, without spin–orbit coupling. The plasma frequency is Drude's, unscreened. All electrons are taken to have one mean free path λ, which isn't calculated. Correlations that make electrons heavier are left out."], "structure": {"cell": {"a": 3.594, "c": 28.138}, "sites": [["Ni", "2a", 0, 0, 0], ["Ni", "4e", 0, 0, 0.1954], ["Ni", "8g", 0, 0.5, 0.0621], ["Ga", "2b", 0, 0, 0.5], ["Sb", "4e", 0, 0, 0.288], ["As", "4e", 0, 0, 0.113]], "relaxed_in": "r²SCAN", "starting_structure": "a calculated one from the Alexandria database"}, "values": {"plasma_frequency_eV": 4.12, "rms_fermi_velocity_1e5_m_per_s": 5.48, "resistivity_times_mean_free_path_1e-16_ohm_m2": 17.3, "lowest_plasma_frequency_eV": 1.85, "highest_plasma_frequency_eV": 4.87, "resistivity_times_mean_free_path_along_best_axis_1e-16_ohm_m2": 12.7, "resistivity_times_mean_free_path_along_worst_axis_1e-16_ohm_m2": 64.8}, "ground_state": {"method": "r²SCAN", "program": "dft", "energy_above_hull_meV_per_atom": 61, "magnetic_order": "none"}, "notes_on_the_results": {"notes": ["The plasma frequency is 4.87 eV in the ab plane and 1.85 along c, with a root mean square of 4.12. On their own k-mesh, these sums have 0.33 states per eV and atom at the Fermi level.", "The resistivity times λ is 12.7 × 10⁻¹⁶ Ω m² in the ab plane and 64.8 along c, with a harmonic mean of 17.3."]}, "run_times": {"this_property": ["r²SCAN single point with band energies (12 atoms, 256 k-points, bands at 51 k-points): 21 s on 4 vCPUs (Intel Xeon).", "r²SCAN single point with band energies, 6 runs (12 atoms, 256 k-points): from 17 s to 40 s (both of those: bands at 320 k-points) on 16 vCPUs, summing to 2.6 min.", "BoltzTraP2, band interpolation and Boltzmann transport, 4 runs (12 atoms, 13 bands): from 6 s (51 irreducible k-points) to 15 s (721 irreducible k-points) on 4 vCPUs (AMD EPYC), summing to 34 s.", "Together these used 46 vCPU-minutes."]}}